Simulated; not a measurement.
{"material": "amorphous InGaZnO₄", "defect": "Si in place of Ga", "method": "These results are calculated by density functional theory, in the hybrid HSE06 unless a key names another functional. The film is modelled by 6 periodic cells, with no surface, which were chosen from 8 for a low energy and a wide gap. First the learned potential PET-MAD-S 1.6 quenched them from the melt at about 60 K/ps, with springs to keep hot anions from pairing. r²SCAN then aged each by keeping whichever of over 100 local disturbances lowered it, and r²SCAN+rVV10 relaxed it to zero stress. Plain r²SCAN then relaxed its atoms once more. Each site is a random Ga atom of a cell. The film only relaxes about the defect, and isn't melted or annealed with it, so an impurity that was there during growth may be bonded otherwise. Our plane-wave PAW DFT code relaxed each charge at fixed volume and spin, first in r²SCAN (500 eV) from distorted starts and from the neighbouring charges' structures, and then in HSE06 (450 eV) from the best of those, at the k-point (¼, ¼, ¼), with Γ too for the band edges. Spin–orbit coupling and zero-point motion are left out. Charged cells have Kumagai and Oba's correction, and vertical levels that of Gake et al., both in our own code, with the film's dielectric constants from perturbation theory in r²SCAN, at Γ in one to three of its cells.", "known_error": "In our tests, mostly on vacancies, H and main-group guests in oxides and nitrides, a site's thermodynamic level in HSE06 moved by 0.05 eV in VASP at the same structures (root mean square), by 0.2 in a cell four times as large, and by 0.2 with 60% more starts, which moved a mean of six sites by 0.1. Most hardly moved, and a few by 1 eV or more. Those starts moved HSE06's vertical levels by 0.4 eV, and formation energies in both HSE06 and r²SCAN by 0.2, apart from two sites in Si₃N₄. Where we compared them, HSE06's gaps of such cells lay from about 1.5 eV under measured ones (SiO₂ and AlN) to about 1 over (Nb₂O₅), so whether a level near an edge is in a real film's gap isn't settled.", "check_against_measurements": "In HSE06, eleven vertical levels in amorphous oxides were 0.9 eV from measured absorption, photoemission and detrapping energies (root mean square), which misses our bar of 0.6, though an absorption also has the attraction that these leave out. The error in a change was 1.2 eV, against 2.1 for predicting none. HSE06's thermodynamic levels in two silicate glasses failed against redox potentials in melts: under 80% of pairs were in order, and changes were worse than predicting none. A melt compensates each charge and these cells don't, and the errors follow the defect's charge, by about 1 eV for each unit.", "definitions": "A level is the Fermi level at which two relaxed charges are equal in energy, whatever barrier lies between them. A vertical level keeps the atoms of its first charge, and has no attraction between electron and hole. Each method's edges are its own highest filled and lowest empty levels of the same cell with nothing added. They can be tail states, and they and the film's own traps can lie on the miscoordinated atoms that a fast quench leaves. U is the level at which a charge gains an electron less that at which it loses one. It is given only at sites where every carrier is on or beside the defect, and the spin on the Si changes in both steps with no bond between anions made or broken, so its mean needn't be the difference of the mean levels. A carrier counts as spread if under about half of it lies in a sphere of 15 atoms' volume. So small a cell can't hold a shallow, hydrogen-like state. A state with no unpaired electron is spin-restricted. Each method has its own state of each charge, which is the lowest that it found, except that one with a spread carrier has to be 0.7 eV lower to count, and one with a carrier trapped elsewhere 0.5 eV. Charges that weren't tried can be lower, as the film itself can trap further carriers. A bond is any contact within 0.45 Å of the covalent radii's sum that no third atom bridges at over 80°. Formation energies have the Fermi level at the method's own valence edge, and exchange atoms with Si and α-Ga. They leave out what the glass itself gained, where undoing the defect shows a gain. If the Si held all the change, its formal valence would be the charge plus 3. An atom's spin or share is that in its Voronoi cell.", "charges_tried": ["+1", "0", "−1"], "site": "4 of 6", "place_angstrom": [9.83, 1.01, 4.79], "bonds_of_the_Ga_that_was_there_in_r2scan": "O at 1.92, O at 1.94, O at 2.00, O at 2.00, O at 2.11, O at 2.25 Å", "the_host_cells_atoms_by_number_of_bonds_in_r2scan": {"Ga": {"4": 9, "5": 5, "6": 1}, "In": {"5": 5, "6": 10}, "O": {"3": 24, "4": 36}, "Zn": {"4": 11, "5": 4}}, "structure_before_relaxing_made_from_the_r2scan_host": {"lattice_angstrom": [[10.903, -0.011, -0.027], [-0.012, 10.698, -0.102], [-0.027, -0.1, 10.955]], "positions_angstrom": {"Ga1": [5.69, 5.49, 4.15], "Ga2": [9.52, 4.23, 11.1], "Ga3": [4.11, -0.54, 3.29], "Ga4": [3.78, 9.61, 0.17], "Ga5": [2.34, 6.7, 9.95], "Ga6": [9.78, 8.36, 5.24], "Ga7": [8.16, 7.44, -0.08], "Ga8": [10.02, 4.22, 5.88], "Ga9": [1.46, 1.82, 6.13], "Ga10": [1.55, 4.39, 7.52], "Ga11": [-0.01, 6.71, 0.47], "Ga12": [7.14, 2.9, 5.71], "Ga13": [5.01, 8.21, 5.47], "Ga14": [5.27, 1.11, 8.09], "In15": [8.59, 1.51, 8.51], "In16": [2.72, 9.09, 8.07], "In17": [6.26, 4.55, 12.26], "In18": [7.21, 10.22, 10.59], "In19": [3.75, 6.66, 1.92], "In20": [1.58, 0.93, 1.96], "In21": [7.14, 10.53, 5.3], "In22": [9.68, 1.56, 0.81], "In23": [7.26, 4.57, 8.95], "In24": [11.16, 9.44, 10.3], "In25": [0.88, 8.36, 2.6], "In26": [9.12, 5.59, 3.28], "In27": [4.13, 5.8, 7.1], "In28": [4.2, 4.17, -1.23], "In29": [3.87, 2.98, 3.33], "O30": [9.85, 7.59, 10.16], "O31": [3.21, 2.49, 10.66], "O32": [10.76, 5.06, 7.33], "O33": [8.02, 0.63, 1.49], "O34": [9.54, 3.87, 1.92], "O35": [7.96, 1.67, 4.49], "O36": [6.08, 3.6, 10.45], "O37": [9.01, 0.54, 6.68], "O38": [3.69, 0.23, 8.37], "O39": [5.23, 7.38, 3.78], "O40": [9.3, 10.7, 9.89], "O41": [10.69, 9.85, 1.39], "O42": [1.63, 2.57, 7.81], "O43": [3.7, 7.79, 6.78], "O44": [4.45, 4.93, 2.85], "O45": [3.91, 9.66, 4.97], "O46": [2.21, 10.51, 0.02], "O47": [7.72, 8.63, 1.25], "O48": [5.56, 3.63, 4.93], "O49": [2.52, 4.99, 6.0], "O50": [9.61, 8.48, 7.1], "O51": [2.04, 9.99, 3.12], "O52": [8.32, 4.37, 5.25], "O53": [5.74, 2.71, 2.07], "O54": [2.07, 6.73, 3.03], "O55": [0.3, 5.04, -0.19], "O56": [-0.04, 4.95, 4.36], "O57": [3.71, 8.11, 9.82], "O58": [3.05, 5.4, 11.16], "O59": [10.59, 1.43, 3.07], "O60": [8.25, 6.23, 7.98], "O61": [0.65, 8.06, 4.85], "O62": [8.11, 5.48, 10.88], "O63": [6.79, 0.59, 8.94], "O64": [1.24, 7.59, 8.7], "O65": [5.65, 6.68, 0.85], "O66": [0.68, 2.01, 0.3], "O67": [3.73, 1.06, 2.41], "O68": [1.96, 3.17, 2.44], "O69": [5.79, 6.15, 5.9], "O70": [6.55, 8.85, 6.33], "O71": [7.79, 3.18, 7.49], "O72": [5.41, 5.67, 8.77], "O73": [10.7, 2.55, 5.58], "O74": [2.7, 5.26, 8.66], "O75": [1.02, 10.36, 8.58], "O76": [4.71, 2.93, 8.02], "O77": [8.9, 2.84, 10.13], "O78": [7.13, 5.43, 2.98], "O79": [0.73, 0.15, 5.84], "O80": [7.06, 8.27, 9.62], "O81": [9.15, 9.87, 4.26], "O82": [2.93, 2.13, 5.09], "O83": [6.08, 10.27, 3.39], "O84": [8.66, 7.05, 4.75], "O85": [10.09, 7.01, 2.05], "O86": [5.94, 1.32, 6.31], "O87": [4.17, 8.82, 1.79], "O88": [1.47, 7.77, 0.44], "O89": [5.23, 10.69, 0.02], "Zn90": [7.69, 8.19, 7.76], "Zn91": [10.29, 6.86, 8.16], "Zn92": [1.55, 6.1, 4.72], "Zn93": [0.2, 3.35, 3.21], "Zn94": [1.78, 3.77, 0.58], "Zn95": [10.51, 10.23, 7.29], "Zn96": [5.43, 7.18, 9.97], "Zn97": [4.33, 2.7, 6.2], "Zn98": [8.96, 9.74, 2.29], "Zn99": [1.98, 9.57, 5.04], "Zn100": [7.74, 6.07, 6.13], "Zn101": [6.83, 1.35, 2.84], "Zn102": [2.18, 1.23, 9.48], "Zn103": [4.72, 1.74, 0.7], "Zn104": [6.16, 8.3, 2.34], "Si105": [9.83, 1.01, 4.79]}}, "gap_in_hse06_ev": 2.78, "gap_in_r2scan_ev": 1.63, "levels": [{"charges": "+1/0", "above_valence_edge_in_hse06_ev": null, "below_conduction_edge_in_hse06_ev": null, "notes_on_hse06": ["Here there is no value, as a carrier is spread over the cell at charge 0."]}, {"charges": "0/−1", "above_valence_edge_in_hse06_ev": null, "below_conduction_edge_in_hse06_ev": null, "notes_on_hse06": ["Here there is no value, as a carrier is spread over the cell at charge 0 and −1."]}], "states_in_hse06": [{"charge": "+1", "unpaired_electrons": 0, "lowest_of_the_charges_tried_at_fermi_levels": "throughout the gap", "formation_energy_in_r2scan_ev": -3.22, "correction_included_in_hse06_ev": 0.07, "bonds_of_the_added_Si": "O at 1.69, O at 1.79, O at 1.84, O at 1.85, O at 1.86, O at 2.04 Å", "unpaired_electrons_tried_in_either_method": [0], "starts": {"HSE06": 2, "r²SCAN": 6}, "largest_force_ev_per_angstrom": 0.018, "relaxed_positions_of_atoms_that_moved_over_0.15_angstrom": {"In22": [9.72, 1.35, 0.45], "In24": [11.28, 9.32, 10.27], "O35": [8.12, 1.66, 4.56], "O40": [9.31, 10.64, 9.66], "O59": [10.54, 1.35, 3.47], "O73": [10.5, 2.46, 5.73], "O79": [0.57, 0.2, 5.79], "O81": [9.2, 10.01, 4.32], "Zn93": [0.09, 3.26, 3.17], "Si105": [9.8, 1.0, 4.95]}}, {"charge": "0", "unpaired_electrons": 1, "carriers": "some spread over the cell", "bonds_of_the_added_Si": "O at 1.69, O at 1.80, O at 1.84, O at 1.85, O at 1.86, O at 2.03 Å", "atoms_with_most_spin": [{"atom": "In16", "spin": 0.04, "from_the_added_atom_angstrom": 5.7, "bonds": "O at 2.06, O at 2.07, O at 2.17, O at 2.22, O at 2.23 Å"}], "unpaired_electrons_tried_in_either_method": [1], "starts": {"HSE06": 2, "r²SCAN": 8}, "largest_force_ev_per_angstrom": 0.029, "relaxed_positions_of_atoms_that_moved_over_0.15_angstrom": {"In22": [9.71, 1.36, 0.45], "In24": [11.28, 9.32, 10.27], "O35": [8.12, 1.66, 4.55], "O40": [9.31, 10.63, 9.67], "O59": [10.55, 1.35, 3.47], "O73": [10.5, 2.45, 5.74], "O79": [0.56, 0.2, 5.79], "O81": [9.2, 10.01, 4.31], "Zn93": [0.09, 3.26, 3.17], "Si105": [9.8, 1.0, 4.94]}}, {"charge": "−1", "unpaired_electrons": 0, "carriers": "some spread over the cell", "bonds_of_the_added_Si": "O at 1.69, O at 1.80, O at 1.85, O at 1.85, O at 1.86, O at 2.00 Å", "other_minima": [{"uncorrected_energy_over_this_in_hse06_ev": 0.42, "unpaired_electrons": 2}], "unpaired_electrons_tried_in_either_method": [0, 2], "starts": {"HSE06": 2, "r²SCAN": 18}, "largest_force_ev_per_angstrom": 0.02, "relaxed_positions_of_atoms_that_moved_over_0.15_angstrom": {"In22": [9.71, 1.38, 0.45], "In24": [11.27, 9.33, 10.27], "O35": [8.12, 1.66, 4.54], "O40": [9.3, 10.63, 9.68], "O59": [10.55, 1.36, 3.47], "O73": [10.5, 2.45, 5.74], "O79": [0.54, 0.2, 5.77], "O81": [9.21, 10.01, 4.3], "Si105": [9.8, 0.99, 4.94]}}]}